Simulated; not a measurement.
{"subject": "A step of wet etching: the Si–N bond of Si(NH₂)₂–NH in the ring Si(NH₂)₂NH(SiH₂NH), attacked in water by H₃O⁺ (hydrolysis), with 3 further water molecules", "context": "The cluster is a free molecule that stands for one site of silicon nitride, with no lattice to hold it. The etchant is met in acid baths. Clusters and etchants are crossed systematically, so this needn't be a workable etch, and one step's rate isn't a film's etch rate.", "cluster_smiles": "N[Si:1]1(N)N[SiH2][NH:2]1", "etchant_smiles": "[OH3+:3]", "numbered_atoms": "1 is the centre, 2 leaves it, and 3 or an atom like it attacks. Protons on N, O, S and halogens are free to move, so the names are of the starting forms.", "total_charge": 1, "method": {"search": "A learned potential (OrbMol-v2), with a correction for the solvent that we fitted to DFT, searched at random for the complexes, intermediates and saddles, with protons passing directly or by way of the other molecules. It kept only paths on which the named etchant breaks the named bond, though a water may bind the centre too, and which leave the cluster's other bonds whole. So an attack by another of the molecules, on another bond or on a capping group may be faster. Most of that search ran on a quicker network that we taught to copy the potential, which then refined the lowest. All structures are closed shells, so no path by way of radicals, or of the solid's own electrons and holes, was searched.", "structures_and_vibrations": "B3LYP-D4 in PySCF, in a C-PCM continuum of water with SMD's radii (but at least 2 Å for metals), then converged the lowest candidates, followed each saddle downhill to both its ends by relaxations in short steps, and gave the vibrations, by differences of its forces. Its basis is def2-SVP on H to F, and def2-TZVP on heavier atoms without the main groups' f functions, with diffuse functions on N, chalcogens and halogens. Every structure, vibration and energy here is from DFT or beyond. ", "energies": "Final energies are single points by PySCF, in the def2-TZVPD basis with density fitting, in SMD's continuum of water at 25 °C, with SMD18's radii for Br and I and at least 2 Å for each metal. Elements past Kr have def2's scalar-relativistic core potentials, and there is no other relativity, no spin–orbit coupling and no counterpoise correction. The second continuum is C-PCM, with 1.2 times the van der Waals radii (1.32 Å for H, and at least 2.4 Å for metals) and no surface tensions. The values in a vacuum are on the same structures. There most ions with two or more negative charges don't bind their last electrons, which only the basis holds in. CCSD(T) is a composite estimate of its basis limit in a vacuum, with ωB97M-V's solvation energy added: Hartree–Fock in quadruple zeta, MP2's correlation extrapolated from triple and quadruple zeta (both by PySCF), and Psi4's DLPNO-CCSD(T) less its local MP2 in triple zeta, with its normal cut-offs, but for a tight one on pairs and looser ones on triples. The bases are jun-cc-pV(n+d)Z for H, B to F and Al to Cl, cc-pwCVnZ for the d block, and aug-cc-pwCVnZ less its highest diffuse shell for the heavier p block, with core potentials from Cu on. The d block's outer cores and the heavier p block's d shells are correlated, and other cores are frozen. On 14 small reactions of ours, the local approximation was 0.014 eV (0.6% of their mean size) from canonical CCSD(T) on average, and at most 0.04 eV (3%), and bound every complex a little too weakly.", "charges_and_bond_orders": "Charges, Wiberg's bond orders (both in intrinsic atomic orbitals) and frontier levels are ωB97M-V's in SMD. Atoms are numbered by their lines in that point's own structure, and angles are in degrees.", "free_energies": "A free energy adds to each method's energy the zero-point and thermal terms of a rigid rotor and harmonic oscillator, with Grimme's free-rotor entropy for soft modes, at 1 mol/L. Each state is the lowest arrangement that was found for it, with no symmetry number or entropy of conformers, so values are for one bond. Changes of conformer and of hydrogen bonds, the moves of protons away from an intermediate's centre or within the reactants' and products' complexes, and a metal's uptake of water are all taken to be fast.", "barriers_and_rates": "The barrier is the largest rise in free energy along the path, from the separate reactants, their complex, or any intermediate that is reached before that rise's top. B3LYP-D4, with estimated thermal terms, judges which minima off the path are so reached. But where such a minimum seemed deep enough to raise the barrier, and its way in lay within about 30 kJ/mol of that top, ωB97M-V at 25 °C settles it for all methods. Every method's barrier is along the path that is lowest by ωB97M-V, which needn't be its own lowest. Rates are Eyring's, with no tunnelling or recrossing. The continuum is that of pure water at 25 °C at every temperature, which is a rough stand-in for a hot or concentrated bath, and its own entropy is counted in the energy. Bringing molecules together costs a gas's entropy here, so a barrier from the separate reactants probably grows too fast with temperature, by roughly 15 kJ/mol in 100 K, and these rates give no reliable activation energy."}, "known_errors": "These calculations missed their check against measurements, in every method. On 31 measured rates of molecules in water, ωB97M-V's barriers are 13 kJ/mol (17%) off on average, which is over a hundredfold in rate. It orders 49 of 53 clearly different pairs of molecules' rates rightly, but its differences are about as far off as the measured ones are large. Against 19 etch rates of Si, Ge and their compounds, each taken as one site's barrier, it's 27 kJ/mol (30%) off, and orders only 16 of 21 clear pairs rightly, so it doesn't predict selectivities. Its 22 activation energies are 30 kJ/mol (51%) too low on average. No molecule tested an oxidation, fluoride's attack on Si, or any bond of Si or Ge but Si–O, and nothing tested HfO₂, ZrO₂, a low-k film or any III–V compound but AlN. For Si–N bonds, ωB97M-V's barriers are 38 kJ/mol (40%) too low on average against six etch rates of silicon nitride, and they wrongly make it faster than silica in dilute HF. Water's own path also runs in such a bath, so a barrier above water's doesn't mean that this etchant slows the step. In our own tests, three new searches in place of the one, with an earlier and less thorough way of following them up, moved 102 barriers by 4 kJ/mol (6%) on average, 13 of them by over 10, and by at most 26. Converging and vibrating the structures again in a triple-zeta basis on every atom moved 21 smaller cases' barriers by 1.2 kJ/mol (1.4%) on average, and by at most 4. The forces leave out the grid's response. Adding it, on a finer grid, moved 34 structures' free energies by 0.3 kJ/mol on average (0.4% of a typical barrier), and by at most 3.", "separate_reactants": {"about": "The zero of every level is the cluster alone at 1 mol/L, and the etchant together with its waters at 1 mol/L, each in the continuum.", "cluster": {"centre": "Si2", "centre's_charge": 1.74, "centre's_neighbours": [{"atoms": "Si2–N6", "group": "NH(Si), which leaves", "length_ang": 1.746, "bond_order": 0.72, "charge": -1.22, "hydrogen_bonds_accepted": 0}, {"atoms": "Si2–N1", "group": "NH₂", "length_ang": 1.708, "bond_order": 0.83, "charge": -1.05, "hydrogen_bonds_accepted": 0, "angle_from_the_leaving_atom": 110}, {"atoms": "Si2–N3", "group": "NH₂", "length_ang": 1.708, "bond_order": 0.83, "charge": -1.05, "hydrogen_bonds_accepted": 0, "angle_from_the_leaving_atom": 123}, {"atoms": "Si2–N4", "group": "NH(Si)", "length_ang": 1.746, "bond_order": 0.72, "charge": -1.22, "hydrogen_bonds_accepted": 0, "angle_from_the_leaving_atom": 86}], "highest_filled_eV": -9.117, "lowest_empty_eV": 0.886}, "etchant_with_its_waters": {"molecules": "H₃O⁺ + 3 H₂O", "highest_filled_eV": -12.24, "imaginary_modes_counted_as_real_per_cm": ["30i"]}}, "mechanism": "associative: the centre takes a new group, and the bond breaks afterwards", "lowest_path_found": [{"point": "the reactants' complex", "molecules": "Si₂H₉N₄⁺ + 4 H₂O", "free_energy_at_25_C_kJ_per_mol": {"ωB97M-V": -11.0, "PBE0-D3(BJ)": -17.5, "r²SCAN-D4": -13.4, "LC-ωPBE-D3(BJ)": -12.7, "CCSD(T)": -9.7, "ωB97M-V in C-PCM": -17.4}, "energy_without_thermal_terms_by_ωB97M-V_kJ_per_mol": -78.9, "centre": "Si2", "centre's_charge": 1.77, "centre's_neighbours": [{"atoms": "Si2–N6", "group": "NH₂(Si), which leaves", "length_ang": 1.857, "bond_order": 0.54, "charge": -0.99, "hydrogen_bonds_accepted": 0}, {"atoms": "Si2–N1", "group": "NH₂", "length_ang": 1.709, "bond_order": 0.82, "charge": -1.01, "hydrogen_bonds_accepted": 1, "angle_from_the_leaving_atom": 106}, {"atoms": "Si2–N3", "group": "NH₂", "length_ang": 1.677, "bond_order": 0.91, "charge": -1.03, "hydrogen_bonds_accepted": 0, "angle_from_the_leaving_atom": 117}, {"atoms": "Si2–N4", "group": "NH(Si)", "length_ang": 1.719, "bond_order": 0.8, "charge": -1.18, "hydrogen_bonds_accepted": 0, "angle_from_the_leaving_atom": 85}]}, {"point": "saddle 1", "what": "Between the two ends of its descents, Si2–O10 forms.", "unstable_mode_per_cm": "77i", "that_mode_mostly_changes": ["Si2–O10"], "free_energy_at_25_C_kJ_per_mol": {"ωB97M-V": 3.0, "PBE0-D3(BJ)": 1.3, "r²SCAN-D4": 1.9, "LC-ωPBE-D3(BJ)": 3.4, "CCSD(T)": 5.5, "ωB97M-V in C-PCM": -2.5}, "energy_without_thermal_terms_by_ωB97M-V_kJ_per_mol": -73.6, "centre": "Si2", "centre's_charge": 1.74, "centre's_neighbours": [{"atoms": "Si2–N6", "group": "NH(Si), which leaves", "length_ang": 1.745, "bond_order": 0.75, "charge": -1.17, "hydrogen_bonds_accepted": 1}, {"atoms": "Si2–N1", "group": "NH₂", "length_ang": 1.687, "bond_order": 0.89, "charge": -1.03, "hydrogen_bonds_accepted": 0, "angle_from_the_leaving_atom": 130}, {"atoms": "Si2–N3", "group": "NH₃", "length_ang": 1.842, "bond_order": 0.55, "charge": -0.78, "hydrogen_bonds_accepted": 0, "angle_from_the_leaving_atom": 113}, {"atoms": "Si2–N4", "group": "NH(Si)", "length_ang": 1.736, "bond_order": 0.76, "charge": -1.2, "hydrogen_bonds_accepted": 0, "angle_from_the_leaving_atom": 86}, {"atoms": "Si2–O10", "group": "OH₂", "length_ang": 2.495, "bond_order": 0.14, "charge": -0.77, "hydrogen_bonds_accepted": 0, "angle_from_the_leaving_atom": 83}]}, {"point": "intermediate 1", "what": "an adduct", "molecules": "Si₂H₁₁N₄O⁺ + 3 H₂O", "free_energy_at_25_C_kJ_per_mol": {"ωB97M-V": -6.5, "PBE0-D3(BJ)": -16.5, "r²SCAN-D4": -20.1, "LC-ωPBE-D3(BJ)": -11.9, "CCSD(T)": -5.0, "ωB97M-V in C-PCM": -8.0}, "energy_without_thermal_terms_by_ωB97M-V_kJ_per_mol": -90.8, "centre": "Si2", "centre's_charge": 1.72, "centre's_neighbours": [{"atoms": "Si2–N6", "group": "NH(Si), which leaves", "length_ang": 1.843, "bond_order": 0.61, "charge": -1.18, "hydrogen_bonds_accepted": 1}, {"atoms": "Si2–N1", "group": "NH₃", "length_ang": 1.994, "bond_order": 0.43, "charge": -0.76, "hydrogen_bonds_accepted": 0, "angle_from_the_leaving_atom": 172}, {"atoms": "Si2–N3", "group": "NH₂", "length_ang": 1.739, "bond_order": 0.78, "charge": -1.0, "hydrogen_bonds_accepted": 1, "angle_from_the_leaving_atom": 99}, {"atoms": "Si2–N4", "group": "NH(Si)", "length_ang": 1.739, "bond_order": 0.79, "charge": -1.18, "hydrogen_bonds_accepted": 0, "angle_from_the_leaving_atom": 83}, {"atoms": "Si2–O9", "group": "OH₂", "length_ang": 1.774, "bond_order": 0.52, "charge": -0.72, "hydrogen_bonds_accepted": 0, "angle_from_the_leaving_atom": 94}]}, {"point": "saddle 2", "what": "Between the two ends of its descents, H25 moves from O9 to O7.", "unstable_mode_per_cm": "516i", "that_mode_mostly_changes": ["O9–H25", "O7–H25"], "free_energy_at_25_C_kJ_per_mol": {"ωB97M-V": -7.0, "PBE0-D3(BJ)": -20.0, "r²SCAN-D4": -25.4, "LC-ωPBE-D3(BJ)": -14.0, "CCSD(T)": -3.8, "ωB97M-V in C-PCM": -6.7}, "energy_without_thermal_terms_by_ωB97M-V_kJ_per_mol": -86.4, "note": "By ωB97M-V, with the thermal terms, it lies under a neighbouring minimum, and so is no barrier from that side.", "centre": "Si2", "centre's_charge": 1.72, "centre's_neighbours": [{"atoms": "Si2–N6", "group": "NH(Si), which leaves", "length_ang": 1.852, "bond_order": 0.6, "charge": -1.18, "hydrogen_bonds_accepted": 1}, {"atoms": "Si2–N1", "group": "NH₃", "length_ang": 2.005, "bond_order": 0.42, "charge": -0.76, "hydrogen_bonds_accepted": 0, "angle_from_the_leaving_atom": 172}, {"atoms": "Si2–N3", "group": "NH₂", "length_ang": 1.749, "bond_order": 0.76, "charge": -1.0, "hydrogen_bonds_accepted": 1, "angle_from_the_leaving_atom": 98}, {"atoms": "Si2–N4", "group": "NH(Si)", "length_ang": 1.743, "bond_order": 0.78, "charge": -1.19, "hydrogen_bonds_accepted": 0, "angle_from_the_leaving_atom": 83}, {"atoms": "Si2–O9", "group": "OH", "length_ang": 1.74, "bond_order": 0.57, "charge": -0.78, "hydrogen_bonds_accepted": 1, "angle_from_the_leaving_atom": 96}], "other_changing_bonds": [{"atoms": "O7–H25", "length_ang": 1.196, "bond_order": 0.43}, {"atoms": "O9–H25", "length_ang": 1.217, "bond_order": 0.4}]}, {"point": "intermediate 2", "what": "an adduct", "molecules": "Si₂H₁₀N₄O + H₃O⁺ + 2 H₂O", "free_energy_at_25_C_kJ_per_mol": {"ωB97M-V": -3.9, "PBE0-D3(BJ)": -16.7, "r²SCAN-D4": -22.3, "LC-ωPBE-D3(BJ)": -10.1, "CCSD(T)": -0.9, "ωB97M-V in C-PCM": -1.2}, "energy_without_thermal_terms_by_ωB97M-V_kJ_per_mol": -87.8, "centre": "Si2", "centre's_charge": 1.72, "centre's_neighbours": [{"atoms": "Si2–N6", "group": "NH(Si), which leaves", "length_ang": 1.861, "bond_order": 0.59, "charge": -1.18, "hydrogen_bonds_accepted": 1}, {"atoms": "Si2–N1", "group": "NH₃", "length_ang": 2.011, "bond_order": 0.41, "charge": -0.76, "hydrogen_bonds_accepted": 0, "angle_from_the_leaving_atom": 173}, {"atoms": "Si2–N3", "group": "NH₂", "length_ang": 1.761, "bond_order": 0.73, "charge": -0.99, "hydrogen_bonds_accepted": 1, "angle_from_the_leaving_atom": 98}, {"atoms": "Si2–N4", "group": "NH(Si)", "length_ang": 1.747, "bond_order": 0.77, "charge": -1.19, "hydrogen_bonds_accepted": 0, "angle_from_the_leaving_atom": 83}, {"atoms": "Si2–O9", "group": "OH", "length_ang": 1.712, "bond_order": 0.63, "charge": -0.85, "hydrogen_bonds_accepted": 1, "angle_from_the_leaving_atom": 97}]}, {"point": "saddle 3", "what": "Between the two ends of its descents, H19 moves from O7 to O10 and H27 moves from O10 to N3.", "unstable_mode_per_cm": "690i", "that_mode_mostly_changes": ["O7–H19", "O10–H19"], "free_energy_at_25_C_kJ_per_mol": {"ωB97M-V": -10.9, "PBE0-D3(BJ)": -22.7, "r²SCAN-D4": -28.0, "LC-ωPBE-D3(BJ)": -16.4, "CCSD(T)": -7.0, "ωB97M-V in C-PCM": -13.3}, "energy_without_thermal_terms_by_ωB97M-V_kJ_per_mol": -83.9, "note": "By ωB97M-V, with the thermal terms, it lies under a neighbouring minimum, and so is no barrier from that side.", "centre": "Si2", "centre's_charge": 1.72, "centre's_neighbours": [{"atoms": "Si2–N6", "group": "NH(Si), which leaves", "length_ang": 1.821, "bond_order": 0.63, "charge": -1.22, "hydrogen_bonds_accepted": 0}, {"atoms": "Si2–N1", "group": "NH₃", "length_ang": 2.011, "bond_order": 0.41, "charge": -0.76, "hydrogen_bonds_accepted": 0, "angle_from_the_leaving_atom": 172}, {"atoms": "Si2–N3", "group": "NH₂", "length_ang": 1.78, "bond_order": 0.69, "charge": -0.97, "hydrogen_bonds_accepted": 1, "angle_from_the_leaving_atom": 98}, {"atoms": "Si2–N4", "group": "NH(Si)", "length_ang": 1.751, "bond_order": 0.76, "charge": -1.19, "hydrogen_bonds_accepted": 0, "angle_from_the_leaving_atom": 83}, {"atoms": "Si2–O9", "group": "OH", "length_ang": 1.712, "bond_order": 0.64, "charge": -0.87, "hydrogen_bonds_accepted": 1, "angle_from_the_leaving_atom": 97}], "other_changing_bonds": [{"atoms": "N3–H27", "length_ang": 1.568, "bond_order": 0.23}, {"atoms": "O7–H19", "length_ang": 1.213, "bond_order": 0.42}, {"atoms": "O10–H19", "length_ang": 1.208, "bond_order": 0.42}, {"atoms": "O10–H27", "length_ang": 1.059, "bond_order": 0.61}]}, {"point": "intermediate 3", "what": "an adduct", "molecules": "Si₂H₁₁N₄O⁺ + 3 H₂O", "free_energy_at_25_C_kJ_per_mol": {"ωB97M-V": -62.4, "PBE0-D3(BJ)": -66.8, "r²SCAN-D4": -70.6, "LC-ωPBE-D3(BJ)": -65.6, "CCSD(T)": -63.8, "ωB97M-V in C-PCM": -67.2}, "energy_without_thermal_terms_by_ωB97M-V_kJ_per_mol": -150.2, "centre": "Si2", "centre's_charge": 1.74, "centre's_neighbours": [{"atoms": "Si2–N6", "group": "NH(Si), which leaves", "length_ang": 1.838, "bond_order": 0.62, "charge": -1.18, "hydrogen_bonds_accepted": 1}, {"atoms": "Si2–N1", "group": "NH₃", "length_ang": 1.881, "bond_order": 0.51, "charge": -0.79, "hydrogen_bonds_accepted": 0, "angle_from_the_leaving_atom": 93}, {"atoms": "Si2–N3", "group": "NH₃", "length_ang": 1.994, "bond_order": 0.42, "charge": -0.77, "hydrogen_bonds_accepted": 0, "angle_from_the_leaving_atom": 171}, {"atoms": "Si2–N4", "group": "NH(Si)", "length_ang": 1.736, "bond_order": 0.81, "charge": -1.18, "hydrogen_bonds_accepted": 0, "angle_from_the_leaving_atom": 83}, {"atoms": "Si2–O9", "group": "OH", "length_ang": 1.654, "bond_order": 0.76, "charge": -0.92, "hydrogen_bonds_accepted": 0, "angle_from_the_leaving_atom": 102}]}, {"point": "saddle 4", "what": "Between the two ends of its descents, H12 moves from N1 to O10 and H26 moves from O10 to N6.", "unstable_mode_per_cm": "896i", "that_mode_mostly_changes": ["O10–H26", "N6–H26"], "free_energy_at_25_C_kJ_per_mol": {"ωB97M-V": -39.3, "PBE0-D3(BJ)": -53.8, "r²SCAN-D4": -60.0, "LC-ωPBE-D3(BJ)": -48.9, "CCSD(T)": -37.6, "ωB97M-V in C-PCM": -45.9}, "energy_without_thermal_terms_by_ωB97M-V_kJ_per_mol": -119.1, "centre": "Si2", "centre's_charge": 1.75, "centre's_neighbours": [{"atoms": "Si2–N6", "group": "NH₂(Si), which leaves", "length_ang": 1.929, "bond_order": 0.51, "charge": -1.05, "hydrogen_bonds_accepted": 0}, {"atoms": "Si2–N1", "group": "NH₃", "length_ang": 1.866, "bond_order": 0.53, "charge": -0.8, "hydrogen_bonds_accepted": 0, "angle_from_the_leaving_atom": 93}, {"atoms": "Si2–N3", "group": "NH₃", "length_ang": 1.957, "bond_order": 0.46, "charge": -0.76, "hydrogen_bonds_accepted": 0, "angle_from_the_leaving_atom": 173}, {"atoms": "Si2–N4", "group": "NH(Si)", "length_ang": 1.728, "bond_order": 0.81, "charge": -1.18, "hydrogen_bonds_accepted": 0, "angle_from_the_leaving_atom": 82}, {"atoms": "Si2–O9", "group": "OH", "length_ang": 1.641, "bond_order": 0.79, "charge": -0.92, "hydrogen_bonds_accepted": 0, "angle_from_the_leaving_atom": 98}], "other_changing_bonds": [{"atoms": "N6–H26", "length_ang": 1.229, "bond_order": 0.49}, {"atoms": "O10–H26", "length_ang": 1.286, "bond_order": 0.37}]}, {"point": "intermediate 4", "what": "an adduct", "molecules": "Si₂H₁₁N₄O⁺ + 3 H₂O", "free_energy_at_25_C_kJ_per_mol": {"ωB97M-V": -98.3, "PBE0-D3(BJ)": -100.6, "r²SCAN-D4": -103.1, "LC-ωPBE-D3(BJ)": -101.3, "CCSD(T)": -98.9, "ωB97M-V in C-PCM": -105.0}, "energy_without_thermal_terms_by_ωB97M-V_kJ_per_mol": -182.0, "centre": "Si2", "centre's_charge": 1.75, "centre's_neighbours": [{"atoms": "Si2–N6", "group": "NH₂(Si), which leaves", "length_ang": 2.087, "bond_order": 0.38, "charge": -0.96, "hydrogen_bonds_accepted": 0}, {"atoms": "Si2–N1", "group": "NH₂", "length_ang": 1.737, "bond_order": 0.76, "charge": -1.01, "hydrogen_bonds_accepted": 1, "angle_from_the_leaving_atom": 91}, {"atoms": "Si2–N3", "group": "NH₃", "length_ang": 1.932, "bond_order": 0.47, "charge": -0.76, "hydrogen_bonds_accepted": 0, "angle_from_the_leaving_atom": 173}, {"atoms": "Si2–N4", "group": "NH(Si)", "length_ang": 1.742, "bond_order": 0.75, "charge": -1.19, "hydrogen_bonds_accepted": 0, "angle_from_the_leaving_atom": 79}, {"atoms": "Si2–O9", "group": "OH", "length_ang": 1.65, "bond_order": 0.75, "charge": -0.93, "hydrogen_bonds_accepted": 0, "angle_from_the_leaving_atom": 94}]}, {"point": "saddle 5", "what": "Between the two ends of its descents, Si2–N6 breaks.", "unstable_mode_per_cm": "119i", "that_mode_mostly_changes": ["Si2–N6"], "free_energy_at_25_C_kJ_per_mol": {"ωB97M-V": -94.1, "PBE0-D3(BJ)": -94.8, "r²SCAN-D4": -98.9, "LC-ωPBE-D3(BJ)": -94.1, "CCSD(T)": -92.2, "ωB97M-V in C-PCM": -100.1}, "energy_without_thermal_terms_by_ωB97M-V_kJ_per_mol": -176.3, "centre": "Si2", "centre's_charge": 1.77, "centre's_neighbours": [{"atoms": "Si2–N6", "group": "NH₂(Si), which leaves", "length_ang": 2.406, "bond_order": 0.21, "charge": -0.99, "hydrogen_bonds_accepted": 0}, {"atoms": "Si2–N1", "group": "NH₂", "length_ang": 1.731, "bond_order": 0.78, "charge": -1.01, "hydrogen_bonds_accepted": 1, "angle_from_the_leaving_atom": 88}, {"atoms": "Si2–N3", "group": "NH₃", "length_ang": 1.879, "bond_order": 0.52, "charge": -0.78, "hydrogen_bonds_accepted": 0, "angle_from_the_leaving_atom": 172}, {"atoms": "Si2–N4", "group": "NH(Si)", "length_ang": 1.719, "bond_order": 0.8, "charge": -1.19, "hydrogen_bonds_accepted": 0, "angle_from_the_leaving_atom": 74}, {"atoms": "Si2–O9", "group": "OH", "length_ang": 1.635, "bond_order": 0.77, "charge": -0.93, "hydrogen_bonds_accepted": 0, "angle_from_the_leaving_atom": 88}]}, {"point": "the products' complex", "molecules": "Si₂H₁₃N₄O₂⁺ + 2 H₂O", "free_energy_at_25_C_kJ_per_mol": {"ωB97M-V": -167.7, "PBE0-D3(BJ)": -164.2, "r²SCAN-D4": -174.3, "LC-ωPBE-D3(BJ)": -170.0, "CCSD(T)": -170.1, "ωB97M-V in C-PCM": -168.3}, "energy_without_thermal_terms_by_ωB97M-V_kJ_per_mol": -252.6, "centre": "Si2", "centre's_charge": 1.8, "centre's_neighbours": [{"atoms": "Si2–N6", "group": "NH₂(Si), which leaves", "length_ang": 3.851, "bond_order": 0, "charge": -1.02, "hydrogen_bonds_accepted": 1}, {"atoms": "Si2–N1", "group": "NH₃", "length_ang": 1.999, "bond_order": 0.43, "charge": -0.76, "hydrogen_bonds_accepted": 0}, {"atoms": "Si2–N3", "group": "NH₃", "length_ang": 1.953, "bond_order": 0.45, "charge": -0.76, "hydrogen_bonds_accepted": 0}, {"atoms": "Si2–N4", "group": "NH(Si)", "length_ang": 1.729, "bond_order": 0.77, "charge": -1.19, "hydrogen_bonds_accepted": 0}, {"atoms": "Si2–O7", "group": "OH", "length_ang": 1.664, "bond_order": 0.73, "charge": -0.91, "hydrogen_bonds_accepted": 0}, {"atoms": "Si2–O8", "group": "OH", "length_ang": 1.66, "bond_order": 0.71, "charge": -0.91, "hydrogen_bonds_accepted": 1}], "imaginary_modes_counted_as_real_per_cm": ["8i"]}], "another_path": {"mechanism": "associative: the centre takes a new group, and the bond breaks afterwards", "points": ["the reactants' complex", "saddle 1", "intermediate 1", "saddle 2", "intermediate 2", "saddle 3", "intermediate 3", {"point": "saddle 6", "what": "Between the two ends of its descents, Si2–N6 breaks, H24 moves from O9 to O10 and H26 moves from O10 to N6.", "unstable_mode_per_cm": "950i", "that_mode_mostly_changes": ["O10–H26", "N6–H26"], "free_energy_at_25_C_kJ_per_mol": {"ωB97M-V": -38.1, "PBE0-D3(BJ)": -52.8, "r²SCAN-D4": -59.2, "LC-ωPBE-D3(BJ)": -48.4, "CCSD(T)": -35.9, "ωB97M-V in C-PCM": -44.2}, "energy_without_thermal_terms_by_ωB97M-V_kJ_per_mol": -117.1, "centre": "Si2", "centre's_charge": 1.75, "centre's_neighbours": [{"atoms": "Si2–N6", "group": "NH₂(Si), which leaves", "length_ang": 1.935, "bond_order": 0.51, "charge": -1.06, "hydrogen_bonds_accepted": 0}, {"atoms": "Si2–N1", "group": "NH₃", "length_ang": 1.861, "bond_order": 0.53, "charge": -0.79, "hydrogen_bonds_accepted": 0, "angle_from_the_leaving_atom": 91}, {"atoms": "Si2–N3", "group": "NH₃", "length_ang": 1.949, "bond_order": 0.46, "charge": -0.77, "hydrogen_bonds_accepted": 0, "angle_from_the_leaving_atom": 174}, {"atoms": "Si2–N4", "group": "NH(Si)", "length_ang": 1.727, "bond_order": 0.81, "charge": -1.18, "hydrogen_bonds_accepted": 0, "angle_from_the_leaving_atom": 82}, {"atoms": "Si2–O9", "group": "OH", "length_ang": 1.643, "bond_order": 0.79, "charge": -0.93, "hydrogen_bonds_accepted": 0, "angle_from_the_leaving_atom": 96}], "other_changing_bonds": [{"atoms": "N6–H26", "length_ang": 1.234, "bond_order": 0.48}, {"atoms": "O10–H26", "length_ang": 1.283, "bond_order": 0.37}]}, "the products' complex"]}, "a_third_path": {"mechanism": "associative: the centre takes a new group, and the bond breaks afterwards", "points": ["the reactants' complex", {"point": "saddle 7", "what": "Between the two ends of its descents, Si2–O8 forms.", "unstable_mode_per_cm": "64i", "that_mode_mostly_changes": ["Si2–O8"], "free_energy_at_25_C_kJ_per_mol": {"ωB97M-V": 3.9, "PBE0-D3(BJ)": 3.3, "r²SCAN-D4": 4.4, "LC-ωPBE-D3(BJ)": 5.0, "CCSD(T)": 8.5, "ωB97M-V in C-PCM": -3.3}, "energy_without_thermal_terms_by_ωB97M-V_kJ_per_mol": -68.2, "centre": "Si2", "centre's_charge": 1.75, "centre's_neighbours": [{"atoms": "Si2–N6", "group": "NH₂(Si), which leaves", "length_ang": 1.873, "bond_order": 0.53, "charge": -0.96, "hydrogen_bonds_accepted": 0}, {"atoms": "Si2–N1", "group": "NH₂", "length_ang": 1.717, "bond_order": 0.81, "charge": -1.0, "hydrogen_bonds_accepted": 1, "angle_from_the_leaving_atom": 111}, {"atoms": "Si2–N3", "group": "NH₂", "length_ang": 1.685, "bond_order": 0.89, "charge": -1.03, "hydrogen_bonds_accepted": 0, "angle_from_the_leaving_atom": 117}, {"atoms": "Si2–N4", "group": "NH(Si)", "length_ang": 1.738, "bond_order": 0.75, "charge": -1.19, "hydrogen_bonds_accepted": 0, "angle_from_the_leaving_atom": 84}, {"atoms": "Si2–O8", "group": "OH₂", "length_ang": 2.601, "bond_order": 0.11, "charge": -0.79, "hydrogen_bonds_accepted": 0, "angle_from_the_leaving_atom": 79}]}, {"point": "intermediate 5", "what": "an adduct", "molecules": "Si₂H₁₁N₄O⁺ + 3 H₂O", "free_energy_at_25_C_kJ_per_mol": {"ωB97M-V": -35.7, "PBE0-D3(BJ)": -37.3, "r²SCAN-D4": -39.9, "LC-ωPBE-D3(BJ)": -38.2, "CCSD(T)": -33.0, "ωB97M-V in C-PCM": -38.5}, "energy_without_thermal_terms_by_ωB97M-V_kJ_per_mol": -111.2, "centre": "Si2", "centre's_charge": 1.72, "centre's_neighbours": [{"atoms": "Si2–N6", "group": "NH₂(Si), which leaves", "length_ang": 2.095, "bond_order": 0.37, "charge": -0.95, "hydrogen_bonds_accepted": 0}, {"atoms": "Si2–N1", "group": "NH₂", "length_ang": 1.714, "bond_order": 0.83, "charge": -1.04, "hydrogen_bonds_accepted": 0, "angle_from_the_leaving_atom": 92}, {"atoms": "Si2–N3", "group": "NH₂", "length_ang": 1.748, "bond_order": 0.74, "charge": -1.01, "hydrogen_bonds_accepted": 1, "angle_from_the_leaving_atom": 92}, {"atoms": "Si2–N4", "group": "NH(Si)", "length_ang": 1.749, "bond_order": 0.72, "charge": -1.19, "hydrogen_bonds_accepted": 0, "angle_from_the_leaving_atom": 78}, {"atoms": "Si2–O10", "group": "OH₂", "length_ang": 1.84, "bond_order": 0.46, "charge": -0.72, "hydrogen_bonds_accepted": 0, "angle_from_the_leaving_atom": 173}], "imaginary_modes_counted_as_real_per_cm": ["123i"]}, {"point": "saddle 8", "what": "Between the two ends of its descents, Si2–N6 breaks, H22 moves from O8 to O10 and H25 moves from O9 to O8.", "unstable_mode_per_cm": "488i", "that_mode_mostly_changes": ["O9–H25", "O8–H25"], "free_energy_at_25_C_kJ_per_mol": {"ωB97M-V": -30.1, "PBE0-D3(BJ)": -36.4, "r²SCAN-D4": -41.0, "LC-ωPBE-D3(BJ)": -35.1, "CCSD(T)": -23.3, "ωB97M-V in C-PCM": -31.5}, "energy_without_thermal_terms_by_ωB97M-V_kJ_per_mol": -100.0, "centre": "Si2", "centre's_charge": 1.74, "centre's_neighbours": [{"atoms": "Si2–N6", "group": "NH₂(Si), which leaves", "length_ang": 2.192, "bond_order": 0.31, "charge": -0.96, "hydrogen_bonds_accepted": 0}, {"atoms": "Si2–N1", "group": "NH₂", "length_ang": 1.753, "bond_order": 0.72, "charge": -1.01, "hydrogen_bonds_accepted": 1, "angle_from_the_leaving_atom": 88}, {"atoms": "Si2–N3", "group": "NH₂", "length_ang": 1.716, "bond_order": 0.82, "charge": -1.04, "hydrogen_bonds_accepted": 0, "angle_from_the_leaving_atom": 89}, {"atoms": "Si2–N4", "group": "NH(Si)", "length_ang": 1.743, "bond_order": 0.73, "charge": -1.19, "hydrogen_bonds_accepted": 0, "angle_from_the_leaving_atom": 77}, {"atoms": "Si2–O9", "group": "OH", "length_ang": 1.779, "bond_order": 0.52, "charge": -0.78, "hydrogen_bonds_accepted": 1, "angle_from_the_leaving_atom": 170}], "other_changing_bonds": [{"atoms": "O8–H22", "length_ang": 1.026, "bond_order": 0.65}, {"atoms": "O8–H25", "length_ang": 1.19, "bond_order": 0.43}, {"atoms": "O9–H25", "length_ang": 1.221, "bond_order": 0.4}, {"atoms": "O10–H22", "length_ang": 1.551, "bond_order": 0.18}]}, "the products' complex"]}, "ways_into_side_wells": [{"from": "intermediate 3", "to": "an adduct", "point": "saddle 9", "what": "Between the two ends of its descents, H15 moves from O7 to N4 and H24 moves from O8 to O7.", "unstable_mode_per_cm": "778i", "that_mode_mostly_changes": ["O7–H15", "N4–H15"], "free_energy_at_25_C_kJ_per_mol": {"ωB97M-V": -23.9, "PBE0-D3(BJ)": -36.8, "r²SCAN-D4": -42.4, "LC-ωPBE-D3(BJ)": -34.3, "CCSD(T)": -24.4, "ωB97M-V in C-PCM": -16.3}, "energy_without_thermal_terms_by_ωB97M-V_kJ_per_mol": -102.2, "centre": "Si2", "centre's_charge": 1.75, "centre's_neighbours": [{"atoms": "Si2–N6", "group": "NH(Si), which leaves", "length_ang": 1.726, "bond_order": 0.81, "charge": -1.18, "hydrogen_bonds_accepted": 0}, {"atoms": "Si2–N1", "group": "NH₃", "length_ang": 1.948, "bond_order": 0.47, "charge": -0.76, "hydrogen_bonds_accepted": 0, "angle_from_the_leaving_atom": 92}, {"atoms": "Si2–N3", "group": "NH₃", "length_ang": 1.866, "bond_order": 0.53, "charge": -0.79, "hydrogen_bonds_accepted": 0, "angle_from_the_leaving_atom": 119}, {"atoms": "Si2–N4", "group": "NH₂(Si)", "length_ang": 1.945, "bond_order": 0.5, "charge": -1.04, "hydrogen_bonds_accepted": 0, "angle_from_the_leaving_atom": 82}, {"atoms": "Si2–O8", "group": "OH", "length_ang": 1.64, "bond_order": 0.79, "charge": -0.91, "hydrogen_bonds_accepted": 1, "angle_from_the_leaving_atom": 129}], "other_changing_bonds": [{"atoms": "N4–H15", "length_ang": 1.2, "bond_order": 0.53}, {"atoms": "O7–H15", "length_ang": 1.336, "bond_order": 0.33}, {"atoms": "O7–H24", "length_ang": 1.541, "bond_order": 0.2}, {"atoms": "O8–H24", "length_ang": 1.032, "bond_order": 0.64}]}], "net_reaction": {"about": "That bond's reaction with the neutral reagent, between separate molecules in the continuum with no explicit water, each at 1 mol/L but for water, which is pure. Against eight measured equilibria, ωB97M-V's net reactions are 28 kJ/mol (109%) too favourable for the four in which HF replaces a borate's OH, and 6 (47%) off on average for the rest.", "smiles": "N[Si]1(N)N[SiH2]N1 + O >> N[SiH2]N[Si](N)(N)O", "free_energy_at_25_C_kJ_per_mol": {"ωB97M-V": -87.9, "PBE0-D3(BJ)": -86.2, "r²SCAN-D4": -93.8, "LC-ωPBE-D3(BJ)": -84.6, "CCSD(T)": -86.2, "ωB97M-V in C-PCM": -89.8}, "energy_without_thermal_terms_by_ωB97M-V_kJ_per_mol": -125.0}, "other_saddles_or_held_points": {"about": "These are the structures' own B3LYP-D4 energies, with no thermal terms, above the reactants' complex. None is on the paths above.", "list": [{"between": ["intermediate 4", "an adduct"], "is_a_saddle": true, "energy_kJ_per_mol": -35.1, "changing_bonds_ang": ["N–H 1.13", "O–H 1.47", "O–H 1.22", "O–H 1.21"]}, {"between": ["the products' complex", "an adduct"], "is_a_saddle": true, "energy_kJ_per_mol": -34.1, "changing_bonds_ang": ["Si–N 2.08", "O–H 1.24", "O–H 1.46", "O–H 1.05", "O–H 1.19"]}, {"between": ["intermediate 3", "a side reaction's product"], "is_a_saddle": true, "energy_kJ_per_mol": -31.2, "changing_bonds_ang": ["Si–N 1.93", "N–H 1.23", "O–H 1.29"]}, {"between": ["intermediate 3", "an adduct"], "is_a_saddle": true, "energy_kJ_per_mol": -30.2, "changing_bonds_ang": ["N–H 1.21", "O–H 1.32"]}]}, "starts_in_the_search": 9365, "doubts": ["Some of these results are doubtful; see the notes after them."], "series": ["Si(NH₂)₂ in a ring of NH and SiH₂, in which what changes is the ring's size", "Si(NH₂)₂–NH in the ring Si(NH₂)₂NH(SiH₂NH) with each etchant"], "structures_ang": {"the separate cluster": ["N -1.370 1.472 0.469", "Si -0.009 0.477 0.195", "N 1.315 1.422 0.716", "N 0.130 -1.154 0.803", "Si 0.036 -1.875 -0.768", "N -0.102 -0.263 -1.384", "H -2.292 1.193 0.141", "H -1.432 2.076 1.285", "H 1.346 2.427 0.559", "H 2.249 1.024 0.769", "H 0.429 -1.512 1.703", "H 1.241 -2.639 -1.189", "H -1.138 -2.753 -1.020", "H -0.403 0.104 -2.280"], "the reactants' complex": ["N 0.854 -1.668 -1.077", "Si 0.918 0.030 -1.266", "N 2.283 0.590 -0.468", "N 0.567 0.829 -2.746", "Si -0.973 1.472 -2.327", "N -0.729 0.681 -0.704", "O -2.463 -1.362 0.298", "O 0.633 0.134 3.025", "O -0.107 -2.088 1.571", "O -0.341 2.250 1.595", "H 1.727 -2.181 -1.203", "H 0.096 -2.173 -1.540", "H 2.689 0.117 0.336", "H 2.627 1.540 -0.580", "H 1.113 0.902 -3.600", "H -1.073 2.938 -2.191", "H -2.152 0.907 -3.011", "H -0.650 1.333 0.119", "H -3.136 -1.009 0.900", "H -1.431 -0.041 -0.417", "H -1.751 -1.710 0.883", "H 0.412 -0.691 2.528", "H 1.601 0.151 3.066", "H 0.340 -2.043 0.687", "H 0.088 -2.968 1.927", "H 0.008 1.515 2.162", "H -1.151 2.548 2.035"], "saddle 1": ["N -0.781 2.675 1.027", "Si 0.093 1.376 0.399", "N -0.542 1.022 -1.293", "N 1.749 1.831 0.148", "Si 2.386 0.521 1.075", "N 0.721 -0.038 1.205", "O 0.960 -1.002 -2.578", "O 0.474 -2.426 -0.299", "O -2.254 -2.225 -0.206", "O -2.104 0.280 0.844", "H -0.286 3.454 1.454", "H -1.768 2.651 1.261", "H -0.446 1.861 -1.880", "H -1.536 0.767 -1.314", "H 2.184 2.573 -0.389", "H 3.282 -0.410 0.348", "H 3.020 0.862 2.372", "H 0.617 -1.616 0.260", "H -0.007 0.262 -1.783", "H 0.286 -0.471 2.017", "H 0.517 -1.382 -3.351", "H 1.020 -3.124 0.092", "H 0.853 -1.672 -1.862", "H -2.676 -2.894 0.354", "H -1.297 -2.465 -0.227", "H -2.191 -0.657 0.527", "H -2.275 0.244 1.797"], "intermediate 1": ["N -1.290 -0.215 -1.748", "Si -0.386 0.645 -0.192", "N -1.536 -0.126 0.860", "N -0.434 2.187 -0.994", "Si 0.334 3.094 0.260", "N 0.577 1.579 1.071", "O 0.673 -2.905 -0.856", "O -0.959 -2.876 1.262", "O 0.961 -0.430 -0.611", "O 3.013 0.421 0.705", "H -2.227 0.175 -1.895", "H -0.771 -0.058 -2.618", "H -1.635 0.279 1.790", "H -2.462 -0.361 0.502", "H -0.770 2.437 -1.919", "H -0.523 4.069 0.984", "H 1.568 3.812 -0.155", "H 0.413 1.458 2.070", "H 0.048 -3.050 -0.090", "H 0.846 -1.461 -0.776", "H -1.407 -1.230 -1.658", "H -1.121 -1.895 1.209", "H -0.478 -3.012 2.092", "H 1.842 -0.253 -0.135", "H 0.190 -3.177 -1.653", "H 2.258 1.004 1.021", "H 3.277 -0.109 1.473"], "saddle 2": ["N -1.380 -0.174 -1.612", "Si -0.315 0.607 -0.104", "N -1.440 -0.137 1.010", "N -0.389 2.179 -0.854", "Si 0.465 3.036 0.377", "N 0.740 1.499 1.129", "O 0.608 -2.884 -0.766", "O -0.894 -2.869 1.328", "O 0.923 -0.497 -0.629", "O 3.136 0.297 0.656", "H -2.307 0.256 -1.689", "H -0.914 -0.023 -2.512", "H -1.454 0.261 1.949", "H -2.404 -0.274 0.706", "H -0.780 2.462 -1.747", "H -0.334 4.001 1.180", "H 1.679 3.757 -0.091", "H 0.636 1.354 2.133", "H 0.129 -3.139 -1.573", "H -0.025 -3.033 0.021", "H -1.532 -1.185 -1.529", "H -1.109 -1.892 1.270", "H -1.750 -3.325 1.291", "H 1.827 -0.327 -0.244", "H 0.768 -1.699 -0.752", "H 3.728 0.841 0.115", "H 2.387 0.909 0.935"], "intermediate 2": ["N -1.379 -0.126 -1.790", "Si -0.356 0.599 -0.217", "N -1.555 -0.151 0.833", "N -0.422 2.203 -0.906", "Si 0.365 3.021 0.392", "N 0.632 1.463 1.103", "O 0.461 -2.963 -0.753", "O -1.131 -2.843 1.138", "O 0.866 -0.491 -0.716", "O 3.079 0.327 0.734", "H -2.301 0.309 -1.894", "H -0.873 0.049 -2.663", "H -1.612 0.251 1.768", "H -2.507 -0.239 0.474", "H -0.780 2.517 -1.802", "H -0.480 3.949 1.194", "H 1.587 3.777 0.008", "H 0.475 1.287 2.094", "H -0.198 -3.027 0.091", "H 1.279 -3.449 -0.548", "H -1.533 -1.138 -1.743", "H -1.277 -1.838 1.103", "H -0.721 -3.023 1.999", "H 1.741 -0.328 -0.291", "H 0.691 -1.937 -0.797", "H 3.669 0.906 0.228", "H 2.279 0.895 0.961"], "saddle 3": ["N 0.028 1.584 0.646", "Si 0.393 0.370 -0.915", "N 1.368 -0.657 0.164", "N 1.012 1.734 -1.823", "Si 1.370 0.855 -3.270", "N 0.718 -0.511 -2.475", "O -2.082 -1.268 1.366", "O -1.424 0.561 3.207", "O -1.277 0.010 -0.805", "O -0.039 -2.552 1.308", "H -0.384 1.130 1.473", "H -0.630 2.318 0.370", "H 2.129 -1.123 -0.332", "H 1.772 -0.212 0.991", "H 1.067 2.716 -1.581", "H 0.662 1.339 -4.490", "H 2.814 0.790 -3.640", "H 0.809 -1.504 -2.657", "H -1.104 -1.986 1.374", "H -1.936 -0.617 2.107", "H -1.914 -0.739 0.529", "H -2.116 1.151 3.547", "H -0.991 0.198 3.997", "H -1.564 -0.494 -1.582", "H 0.876 2.063 0.964", "H -0.118 -3.322 0.720", "H 0.561 -1.837 0.808"], "intermediate 3": ["N 0.099 -1.838 -0.815", "Si -0.521 -0.063 -0.883", "N -2.082 -0.720 -1.936", "N -0.101 0.980 -2.205", "Si 1.443 1.477 -1.604", "N 1.032 0.608 -0.163", "O 0.622 -2.123 1.977", "O -0.493 0.246 2.909", "O -1.593 0.126 0.362", "O 0.714 2.436 1.918", "H 0.366 -2.039 0.178", "H -0.559 -2.572 -1.100", "H -2.730 0.054 -2.116", "H -2.629 -1.439 -1.452", "H -0.605 1.189 -3.061", "H 1.619 2.943 -1.446", "H 2.620 0.965 -2.356", "H 1.688 0.051 0.382", "H -0.018 1.105 2.777", "H 1.557 -2.161 2.227", "H 0.947 -1.968 -1.379", "H -1.826 -1.101 -2.854", "H -1.061 0.356 3.687", "H -1.216 0.259 1.262", "H 0.280 -1.295 2.387", "H 0.835 1.842 1.120", "H 1.611 2.684 2.188"], "saddle 4": ["N -1.677 0.657 -0.054", "Si -0.423 -0.277 -1.074", "N -1.879 -0.884 -2.232", "N 0.300 0.607 -2.369", "Si 1.661 1.274 -1.548", "N 1.062 0.468 -0.094", "O 1.302 -2.217 1.599", "O 0.589 -0.363 3.459", "O -0.282 -1.823 -0.542", "O 0.018 1.646 1.847", "H -2.392 0.037 0.347", "H -1.212 1.161 0.752", "H -2.358 -0.128 -2.733", "H -2.600 -1.414 -1.729", "H -0.033 0.724 -3.323", "H 1.676 2.750 -1.437", "H 2.993 0.793 -1.978", "H 1.694 -0.218 0.327", "H 0.400 0.468 2.923", "H 1.049 -1.579 2.319", "H -2.183 1.366 -0.598", "H -1.515 -1.519 -2.952", "H 1.328 -0.131 4.041", "H 0.322 -1.997 0.229", "H 1.206 -3.099 1.988", "H 0.657 1.135 0.855", "H 0.293 2.564 1.979"], "intermediate 4": ["N -1.221 1.316 -0.201", "Si -0.456 -0.001 -1.036", "N -2.114 -0.605 -1.821", "N 0.344 0.174 -2.573", "Si 1.914 0.712 -2.165", "N 1.436 0.649 -0.441", "O 1.800 -1.610 1.461", "O 0.647 -0.432 3.605", "O -0.336 -1.427 -0.214", "O -1.635 0.588 2.504", "H -2.151 1.604 -0.507", "H -1.512 0.805 1.540", "H -2.517 0.064 -2.487", "H -2.835 -0.789 -1.115", "H -0.057 -0.019 -3.487", "H 2.273 2.089 -2.566", "H 3.031 -0.212 -2.455", "H 1.923 -0.041 0.146", "H -0.179 -0.039 3.218", "H 1.445 -1.221 2.304", "H -0.671 2.154 -0.017", "H -1.983 -1.485 -2.331", "H 1.144 0.320 3.961", "H 0.430 -1.563 0.395", "H 2.144 -2.486 1.690", "H 1.470 1.537 0.069", "H -2.334 -0.082 2.524"], "saddle 5": ["N -0.656 1.223 -0.005", "Si 0.158 -0.052 -0.846", "N -1.393 -0.875 -1.516", "N 0.989 0.176 -2.334", "Si 2.491 0.954 -2.037", "N 2.229 1.046 -0.302", "O -3.016 -1.516 0.771", "O -1.513 0.142 2.430", "O 0.647 -1.311 0.076", "O 0.978 -0.963 2.728", "H -0.112 2.050 0.236", "H -1.546 1.528 -0.403", "H -1.174 -1.740 -2.023", "H -1.928 -0.287 -2.166", "H 0.617 -0.127 -3.232", "H 2.614 2.305 -2.631", "H 3.681 0.145 -2.388", "H 2.810 0.453 0.294", "H 0.103 -0.516 2.824", "H -2.559 -0.993 1.470", "H -1.224 0.630 1.607", "H -2.034 -1.144 -0.735", "H -1.939 0.801 2.999", "H 0.859 -1.166 1.035", "H -2.911 -2.441 1.040", "H 2.193 1.977 0.120", "H 1.634 -0.298 2.988"], "the products' complex": ["N -0.042 1.730 1.121", "Si 0.879 0.009 0.693", "N 1.926 -1.589 0.284", "N -0.481 -0.927 1.205", "Si -2.188 -0.667 1.245", "N -2.810 -0.345 -0.352", "O 2.109 0.398 1.744", "O 1.027 0.473 -0.894", "O -1.274 1.439 -1.924", "O 3.042 -0.082 -2.694", "H 0.601 2.511 0.955", "H -0.338 1.803 2.101", "H 2.841 -1.337 -0.103", "H 2.112 -2.177 1.102", "H -0.263 -1.909 1.383", "H -2.757 -1.884 1.874", "H -2.558 0.531 2.035", "H -2.798 -1.138 -0.998", "H 2.061 1.204 2.276", "H -3.749 0.062 -0.375", "H 2.305 0.104 -2.066", "H -0.867 1.943 0.551", "H 0.243 0.900 -1.331", "H -1.393 1.195 -2.854", "H -1.873 0.828 -1.411", "H 1.470 -2.182 -0.417", "H 2.774 -0.893 -3.151"], "saddle 6": ["N -0.036 -1.703 -0.737", "Si -0.564 0.065 -0.983", "N -2.107 -0.545 -2.006", "N 0.048 0.966 -2.323", "Si 1.522 1.550 -1.644", "N 1.060 0.715 -0.157", "O 0.861 -2.110 1.868", "O 0.691 -0.017 3.602", "O -1.585 0.556 0.206", "O 0.053 1.816 1.843", "H 0.766 -1.943 -1.335", "H 0.285 -1.856 0.258", "H -2.669 0.262 -2.302", "H -2.741 -1.146 -1.468", "H -0.390 1.139 -3.225", "H 1.621 3.019 -1.500", "H 2.772 1.024 -2.238", "H 1.730 0.039 0.221", "H 0.437 0.755 3.007", "H 0.767 -1.366 2.520", "H -0.752 -2.415 -0.923", "H -1.864 -1.057 -2.862", "H -0.040 -0.109 4.231", "H -1.142 1.095 0.924", "H 0.439 -2.874 2.290", "H 0.684 1.364 0.822", "H 0.150 2.776 1.912"], "saddle 7": ["N -1.628 -0.579 -0.516", "Si -0.543 0.486 -1.314", "N -1.098 1.929 -1.984", "N 0.337 -0.401 -2.522", "Si 1.882 -0.403 -1.795", "N 1.108 0.551 -0.434", "O 1.306 -0.893 2.040", "O -1.188 1.822 0.823", "O -0.489 0.760 3.244", "O -0.355 -2.670 0.912", "H -2.107 -1.218 -1.154", "H -2.312 -0.166 0.116", "H -1.674 2.606 -1.493", "H -0.687 2.296 -2.839", "H 0.014 -0.794 -3.402", "H 2.403 -1.682 -1.274", "H 2.950 0.386 -2.440", "H 1.466 1.504 -0.299", "H 0.185 0.107 2.933", "H 2.149 -1.231 2.376", "H 0.798 -1.676 1.697", "H -0.964 1.443 1.710", "H -0.773 2.697 0.816", "H -1.184 0.229 3.662", "H 1.162 0.088 0.501", "H 0.043 -3.245 0.241", "H -0.804 -1.947 0.398"], "intermediate 5": ["N -1.961 -0.117 -1.293", "Si -0.492 0.289 -0.510", "N 0.947 0.765 -1.380", "N -0.431 0.477 1.228", "Si -0.883 2.094 1.498", "N -1.086 2.285 -0.275", "O -1.642 -3.230 0.425", "O 2.343 -1.856 0.662", "O 3.045 0.755 0.462", "O 0.057 -1.467 -0.481", "H -2.577 0.589 -1.684", "H -2.064 -1.006 -1.776", "H 1.307 0.064 -2.030", "H 0.921 1.659 -1.868", "H -0.157 -0.247 1.886", "H -2.159 2.332 2.210", "H 0.156 3.014 2.010", "H -2.038 2.489 -0.594", "H 2.244 -2.116 1.591", "H -2.520 -2.837 0.555", "H -1.787 -3.960 -0.198", "H 3.874 0.927 -0.010", "H 2.720 -0.936 0.681", "H 2.323 0.860 -0.224", "H -0.480 2.980 -0.721", "H 0.949 -1.656 -0.017", "H -0.609 -2.150 -0.146"], "saddle 8": ["N -0.049 -0.477 1.707", "Si -0.083 -1.203 0.112", "N -0.215 -2.904 -0.075", "N -0.461 -0.127 -1.207", "Si -2.155 0.033 -1.216", "N -2.270 -1.069 0.179", "O -0.409 2.252 1.403", "O 2.840 0.860 -0.893", "O 1.671 -1.123 -0.176", "O 1.373 2.936 -0.483", "H -0.784 -0.764 2.353", "H 0.845 -0.554 2.194", "H 0.621 -3.482 -0.118", "H -1.011 -3.427 0.276", "H 0.231 0.286 -1.825", "H -2.701 1.370 -0.892", "H -2.865 -0.515 -2.395", "H -2.659 -0.674 1.039", "H -0.282 1.266 1.551", "H -2.756 -1.955 0.013", "H -0.225 2.667 2.259", "H 2.248 1.687 -0.761", "H 3.032 0.795 -1.843", "H 2.251 -1.646 0.398", "H 2.257 -0.117 -0.544", "H 0.861 3.177 -1.271", "H 0.695 2.709 0.215"], "saddle 9": ["N -0.048 -1.801 0.836", "Si -0.626 -0.096 0.092", "N 0.500 -0.414 -1.362", "N -1.389 1.507 -0.703", "Si -2.995 0.763 -0.734", "N -2.269 -0.614 0.006", "O -0.731 3.074 1.150", "O 0.155 0.690 1.301", "O 3.023 -1.502 -0.574", "O 2.823 -0.005 1.851", "H 3.760 -1.265 -1.161", "H -0.260 -2.612 0.243", "H 1.418 -0.843 -1.103", "H 0.064 -1.052 -2.043", "H -1.165 2.367 0.103", "H -3.512 0.574 -2.108", "H -3.998 1.477 0.086", "H -2.678 -1.477 0.356", "H 0.723 0.442 -1.884", "H -0.104 3.735 0.821", "H 2.990 -0.536 1.046", "H -0.525 -1.967 1.730", "H 3.077 -2.467 -0.483", "H -0.069 1.697 1.351", "H -1.020 1.856 -1.593", "H 0.956 -1.835 1.043", "H 1.899 0.303 1.732"]}, "notes_on_the_results": {"doubts": ["For intermediate 5: a further imaginary mode of 123i cm⁻¹ remained, though it was pushed along that mode and relaxed again."]}, "run_times": ["search by a learned potential (OrbMol-v2) plus a model of solvation (27 atoms): 752 s on 32 vCPUs (Intel Xeon).", "convergence of saddles, with the descents to their ends, by B3LYP-D4 in C-PCM water, in PySCF, 14 runs (27 atoms): 74 to 841 s each on 8 vCPUs (AMD EPYC, Intel Xeon).", "relaxation of the lowest candidates by B3LYP-D4 in C-PCM water, in PySCF, 9 runs (27 atoms): 37 to 473 s each on 8 vCPUs (AMD EPYC, Intel Xeon).", "vibrations by B3LYP-D4 in C-PCM water, in PySCF, 18 runs (14 to 27 atoms): 101 to 980 s each on 16 vCPUs (AMD EPYC, Intel Xeon).", "def2-TZVPD single points in PySCF, in four functionals in SMD water, and in ωB97M-V also in C-PCM and a vacuum, 23 runs (3 to 27 atoms): 18 to 849 s each on 4 vCPUs (AMD EPYC, Intel Xeon).", "search by a learned potential (OrbMol-v2) plus a model of solvation, 4 runs (13 to 17 atoms): 116 to 310 s each on 16 vCPUs (AMD EPYC, Intel Xeon).", "relaxation of the lowest candidates by B3LYP-D4 in C-PCM water, in PySCF, 4 runs (3 to 17 atoms): 17 to 158 s each on 4 vCPUs (AMD EPYC, Intel Xeon).", "vibrations by B3LYP-D4 in C-PCM water, in PySCF, 2 runs (3 to 13 atoms): 7 to 149 s each on 4 vCPUs (AMD EPYC, Intel Xeon).", "search by a learned potential (OrbMol-v2) plus a model of solvation (3 atoms): 10 s on 4 vCPUs (AMD EPYC)."]}